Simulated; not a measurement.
{"formula": "BaAl4O7", "space_group": "Pmn2_1", "property": "band gap", "method": {"name": "HSE06, without phonons or spin–orbit coupling, but for the values that name the coupling", "program": "dft"}, "notes": ["Coordinates of k are in the reciprocal axes of the conventional cell."], "caution": "The crystal's structure or ground state is in some doubt; see the notes after the results.", "values": {"band_gap_eV": 6.06, "gap_type": "indirect", "valence_top_at": "zone-boundary point k = (0.5, 0.5, 0.5)", "conduction_bottom_at": "Γ", "least_direct_gap_eV": 6.26, "least_direct_gap_at": "Γ", "band_gap_with_spin_orbit_eV": 6.06}, "structure": {"cell": {"a": 12.823, "b": 5.151, "c": 4.902}, "sites": [["Ba", "2a", 0, 0.1774, 0], ["Al", "4b", 0.1188, 0.6794, 0.4802], ["Al", "4b", 0.2495, 0.1781, 0.4708], ["O", "2a", 0, 0.7966, 0.3668], ["O", "4b", 0.1324, 0.735, 0.8288], ["O", "4b", 0.1365, 0.3515, 0.4076], ["O", "4b", 0.2232, 0.8641, 0.3259]], "relaxed_in": "r²SCAN", "starting_structure": "a calculated one from the Alexandria database"}, "ground_state": {"method": "r²SCAN", "program": "dft", "energy_above_hull_meV_per_atom": 38, "band_gap_eV": 5.08, "magnetic_order": "none"}, "notes_on_the_results": {"notes": ["Spin–orbit coupling doesn't change the gap in r²SCAN on this structure, and so is taken not to change HSE06's.", "The remaining notes are on the crystal's structure and ground state.", "Another structure of this formula, one built by analogy with a form of SrAl₄O₇, in space group C2/c, lies 21 meV per atom below the crystal."], "on_the_method": {"known_error": "In our tests on 19 crystals other than halides to which it gave over 6 eV, HSE06 missed the measured gap, mostly an edge of absorption, by 0.65 eV on average, and was usually too narrow."}}, "run_times": {"this_property": ["HSE06 single point with band energies (24 atoms, 18 k-points, bands at 6 k-points): 20 s on 16 vCPUs (AMD EPYC).", "r²SCAN+SOC single point with band energies (24 atoms, 32 k-points, with a search for the band edges over many further k-points): 78 s on 16 vCPUs (AMD EPYC).", "Together these used 26 vCPU-minutes.", "Of these, the runs added for a study of the band edges with spin–orbit coupling (methods run: r²SCAN+SOC) used 21 vCPU-minutes.", "A calculation may also rest on runs that weren't added for it."]}}